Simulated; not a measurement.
{"formula": "BaBiS3", "space_group": "P2_12_12_1", "property": "Bader charges", "method": {"name": "r²SCAN+rVV10, with Bader's analysis of the density", "program": "our DFT code", "known_error": "In our tests on over 100 crystals, our DFT code's and VASP's mean charges of an element differed by 0.01 e in the median, and by about 0.3 e at most, in perchlorates, where our DFT code's match a calculation with all the electrons."}, "notes": ["Sites are numbered by element in the order of the structure's list, and are given only where an element's atoms differ by 0.05 e or more.", "A Bader charge is not an oxidation state: in a salt it's usually smaller, and in an alloy it also counts how the atoms share the space.", "Our own script averages the atoms' charges, and gives any maximum of the density on a bond between two like atoms of a non-metal or metalloid to those atoms.", "The values leave out spin–orbit coupling.", "The remaining notes are on the crystal's structure and ground state.", "Without spin–orbit coupling, the gap in r²SCAN+rVV10 of a compound of Pb, Bi or Po can be far wider than the real one, as it is in PbTe and Bi₂Te₃.", "With spin–orbit coupling a gap in r²SCAN+rVV10 is usually too narrow, so it needn't be nearer the real one than the gap without."], "caution": "The crystal's structure or ground state is in some doubt; see the notes after the results.", "values": {"mean_charges_e": {"Ba": 1.49, "Bi": 1.29, "S": -0.93}, "charges_of_unlike_sites_e": {"S1": -0.62, "S2": -0.63, "S3": -1.0, "S4": -1.0, "S5": -1.15, "S6": -1.16}, "mean_basin_volumes_Å3": {"Ba": 25.7, "Bi": 23.9, "S": 29.1}}, "structure": {"cell": {"a": 4.322, "b": 15.528, "c": 16.325}, "sites": [["Ba", "4a", 0.2027, 0.1153, 0.4137], ["Ba", "4a", 0.241, 0.9673, 0.1729], ["Bi", "4a", 0.2448, 0.2827, 0.7984], ["Bi", "4a", 0.2492, 0.6236, 0.5305], ["S", "4a", 0.1393, 0.705, 0.8105], ["S", "4a", 0.1389, 0.2261, 0.5856], ["S", "4a", 0.1843, 0.8245, 0.5956], ["S", "4a", 0.213, 0.9053, 0.3698], ["S", "4a", 0.227, 0.4721, 0.4704], ["S", "4a", 0.2282, 0.4286, 0.7254]], "relaxed_in": "r²SCAN+rVV10", "starting_structure": "a guess, made by putting other elements into another crystal's structure, and relaxing or resizing it with learned potentials"}, "ground_state": {"method": "r²SCAN+rVV10", "program": "our DFT code", "energy_above_hull_meV_per_atom": 2, "magnetic_order": "none"}, "notes_on_the_results": {"notes": ["The remaining notes are on the crystal's structure and ground state.", "The ground state's band edges weren't searched for again with spin–orbit coupling, so its gap with that may be too wide."]}, "run_times": {"this_property": ["Our DFT code, r²SCAN+rVV10 single point with Bader charges (40 atoms, 40 k-points): 36 s on 16 vCPUs (AMD EPYC)."]}}